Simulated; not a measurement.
{"formula": "SrAuSi3", "space_group": "I4mm", "property": "relaxed structure and ground state", "method": {"name": "revPBE+D3", "program": "dft", "in_general": "The crystal is relaxed with density functional theory in a plane-wave PAW code, using revPBE+D3, with spin. That is revPBE, a GGA functional, with the D3(BJ) correction for dispersion forces. DFT starts from a learned potential's guess (PET-MAD or PET-OMat) where that lies near the starting structure, and from the starting structure too where the guess goes far. A few collinear magnetic orders are tried wherever a moment survives, and the relaxation keeps the starting symmetry unless such an order lowers it. All this is at 0 K, for perfectly ordered crystals, without zero-point energy, spin–orbit coupling or a Hubbard U."}, "structure": {"cell": {"a": 4.345, "c": 9.851}, "sites": [["Sr", "2a", 0, 0, 0], ["Au", "2a", 0, 0, 0.3693], ["Si", "2a", 0, 0, 0.6199], ["Si", "4b", 0, 0.5, 0.2419]], "relaxed_in": "revPBE+D3", "starting_structure": "a calculated one from the Materials Project", "before_relaxation": {"space_group": "I4mm", "cell": {"a": 4.428, "c": 9.91}, "sites": [["Sr", "2a", 0, 0, 0], ["Au", "2a", 0, 0, 0.3658], ["Si", "2a", 0, 0, 0.6205], ["Si", "4b", 0, 0.5, 0.2432]]}}, "values": {"volume_Å3_per_atom": 18.59, "density_g_per_cm3": 6.59, "formation_energy_eV_per_atom": -0.437, "band_gap_eV": 0.0, "magnetic_order": "none"}, "notes_on_the_results": {"notes": ["Relaxed SrAuSi₃: space group I4mm, 5 atoms in the primitive cell, 18.59 Å³ per atom, 6.59 g/cm³", "Neighbours: Sr has 12 Si (4 at 3.22, 4 at 3.29 and 4 at 3.34 Å) and 4 Au at 3.33 Å [1 more Si at 3.74 Å]. Au has 5 Si (1 at 2.47 and 4 at 2.51 Å) and 4 Sr at 3.33 Å. Si1 has 1 Au at 2.47 Å, 4 Si at 2.48 Å and 4 Sr at 3.29 Å [1 more Sr at 3.74 Å]. Si2 has 2 Si at 2.48 Å, 2 Au at 2.51 Å and 4 Sr (2 at 3.22 and 2 at 3.34 Å) [4 more Si at 3.07 Å].", "Formation energy: −0.437 eV per atom, from fcc Sr (space group Fm-3m), fcc Au (space group Fm-3m) and Si (space group Fd-3m).", "Magnetism: no moments survive from a start with parallel spins.", "Band gap (revPBE+D3): none, so it is a metal. The density of states at the Fermi level, averaged over about 0.1 eV, is 0.26 per eV per atom."]}, "run_times": {"this_calculation": ["revPBE+D3 single point, 4 runs (5 atoms): from 4 s (400 k-points, light settings) to 8 s (972 k-points) on 4 vCPUs (AMD EPYC), summing to 24 s.", "revPBE+D3 relaxation (5 atoms, 400 k-points, 6 steps): 9 s on 4 vCPUs (AMD EPYC).", "revPBE+D3 single point with band energies (5 atoms, 512 k-points, bands at 210 k-points): 10 s on 4 vCPUs (AMD EPYC).", "s-dftd3, D3 dispersion energies at several volumes (5 atoms): 1 s on 4 vCPUs (AMD EPYC).", "Together these used 2.9 vCPU-minutes."]}}